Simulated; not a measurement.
{"material": "amorphous SiO₂/largely crystalline HfO₂ with an oxide layer of 50% Sr and 50% Y", "family": "dipole layers between amorphous silica and largely crystalline hafnia", "design": {"dopant": "Sr", "codopant": "Y", "share": 50}, "added_cations_1e14_per_cm2": {"Sr": 3.63, "Y": 3.63}, "method": "Learned potentials made this structure. NEP89 quenched the two films, and PET-MAD relaxed them, and then, with every mass set to 25 u, melted the middle of the stack at 5000 K, held it at 3200 K for 4.5 ps, cooled it to 1400 K in 9 ps and then to 100 K, and relaxed it. r²SCAN at 500 eV (PAW, Γ point, dipole correction) then relaxed it for up to 12 steps, towards 0.12 eV/Å. Atoms tagged 0 stayed where the potentials put them, and those tagged 2 moved as one body. The undoped stacks' and crystalline oxides' values were calculated beforehand in the DFT code, with the same PAW files. A threshold shift is the vacuum step of a blank, which is the same stack with a layer of HfO₂, less this stack's.", "check_against_measurements": "This method missed its check: for six elements, differences between mean shifts were 0.32 V off, where 0.25 was allowed and predicting no change gives 0.44. That supports a large change's direction, and not its size. The other quantities are unchecked. Measured with Sr alone, in other stacks: the most negative of five caps of unknown dose (Kirsch et al., Applied Physics Letters, 2008), whose shifts were 0.25 to 0.6 V in size (Sivasubramani et al., VLSI Symposium 2007). Measured with Y alone, in other stacks: −0.14 V for 0.1 nm of its oxide, and −0.22 V for 0.7 nm (Zheng et al., IEEE Transactions on Electron Devices, 2022).", "limits": "There is no silicon channel, gate metal or fixed charge, and the layer was put at the interface by hand. The potentials have no explicit long-range electrostatics. PET-MAD's energies favour large dipoles more than r²SCAN's do, so it probably exaggerates differences between layers. The slab's free faces can set its gap. The melt's height is fixed by an assumed volume for each oxide, which the added thickness mostly repeats.", "note": "This is one small glass. Its step scatters from glass to glass by 0.6 to 1.2 V, depending on the layer, so only the mean of many is a prediction. A state's shares are as the DFT code divides it among the atoms, and another division would give other shares.", "zero_of_the_shifts": "The blank only adds HfO₂ to HfO₂, which should shift nothing, yet its vacuum step lies 0.26 ± 0.05 V from that of the stack with no layer, for an unknown cause. So the zero of these shifts is unsure by about that much, and those from the blank were mostly more negative than the measured ones.", "threshold_shift_of_all_cells_V": {"mean": -0.611, "standard_error": 0.078, "cells": 128, "mean_from_the_stack_with_no_layer": -0.346}, "r2SCAN": {"vacuum_step_hafnia_less_silica_eV": 0.585, "slab_gap_eV": 3.335, "highest_filled_state_shares": {"O": 0.95, "Si": 0.01, "Hf": 0.01, "Y": 0.01, "Sr": 0.01}, "lowest_empty_state_shares": {"O": 0.63, "Si": 0.34, "Hf": 0.0, "Y": 0.0, "Sr": 0.03}, "threshold_shift_V": -1.469, "largest_force_left_eV_per_angstrom": 0.117, "dopants": {"Sr": {"effective_coordination_number": 4.53, "oxygen_bond_angstrom": 2.435, "share_of_its_oxygens_on_Si": 0.32, "share_of_its_oxygens_on_Hf": 0.63}, "Y": {"effective_coordination_number": 5.22, "oxygen_bond_angstrom": 2.27, "share_of_its_oxygens_on_Si": 0.22, "share_of_its_oxygens_on_Hf": 0.78}}, "Si_O_Si_bridges": 44, "oxygens_on_one_Si": 8, "O_O_bonds": 0}, "structure_from_the_learned_potentials": {"cell_angstrom": [10.5, 10.5, 29.0], "elements": "O Si O O O O Si O O O Si O O Si O O Si Si Si O O Si O O O Si Si O Si O O O Si O O Si Si O O Si O Si O Si O O O O Si Si O O Si O O Si O O Si O O O O O O O Si O O O Si O O O Hf O O O O O Hf O O Hf O O Hf O O O Hf O O O Hf O O O Hf O Hf O O O O O O O O O O O Hf O O Hf Hf Hf O O Hf O O Hf Hf Hf Hf Hf Hf Hf O O O Hf Hf Hf O O O O O O Hf O Y O Y O Y Sr O O Sr Sr Y O O O O O O Sr", "tags": "010010001011001101110100101100110100100110001000000100100001011101101111112212221112112212212112212111222112122222112122222121222111111121111212111111111111111111", "positions_angstrom": [[7.891, 5.193, 6.307], [9.418, 1.848, 10.267], [6.822, 0.282, 8.036], [1.609, 0.13, 7.987], [1.912, 1.586, 10.242], [0.536, 1.276, 5.865], [8.693, 3.921, 6.971], [8.406, 7.182, 8.008], [2.498, 9.839, 13.857], [0.491, 7.145, 7.9], [10.223, 4.614, 9.522], [7.862, 1.985, 9.841], [2.058, 3.404, 5.357], [9.74, 7.282, 8.946], [9.758, 6.079, 10.049], [7.035, 8.91, 9.882], [4.563, 2.6, 8.245], [1.623, 8.66, 13.186], [2.965, 7.436, 10.991], [4.871, 7.108, 14.133], [5.439, 8.671, 7.74], [9.772, 9.442, 11.227], [3.94, 5.146, 5.218], [1.858, 6.798, 5.627], [1.338, 4.974, 9.083], [4.308, 0.776, 5.916], [6.247, 6.209, 14.114], [2.283, 7.254, 12.462], [6.03, 9.64, 8.89], [7.02, 7.79, 5.834], [6.007, 9.662, 12.146], [3.978, 0.939, 11.886], [7.302, 1.797, 8.302], [9.826, 8.705, 9.752], [4.41, 7.724, 5.472], [0.564, 7.515, 6.304], [7.002, 8.48, 11.486], [9.622, 7.086, 5.676], [4.414, 2.258, 5.168], [3.205, 2.186, 11.08], [4.397, 5.863, 17.918], [1.221, 1.483, 8.789], [6.127, 2.892, 8.343], [3.434, 6.524, 5.954], [0.816, 8.168, 14.491], [3.928, 3.719, 7.291], [5.436, 10.142, 5.559], [4.317, 1.161, 7.508], [8.194, 6.815, 6.427], [3.628, 3.622, 5.702], [8.135, 2.38, 7.018], [3.03, 3.246, 12.226], [0.884, 2.815, 6.286], [3.536, 6.479, 7.564], [10.122, 1.401, 8.893], [1.424, 10.497, 6.365], [8.848, 4.271, 8.531], [2.868, 0.084, 5.629], [5.616, 8.594, 6.123], [10.072, 3.358, 10.582], [0.703, 9.109, 6.046], [6.47, 7.004, 11.497], [3.76, 8.784, 11.204], [4.965, 10.458, 9.776], [10.112, 3.799, 6.197], [4.102, 2.777, 9.803], [2.54, 6.168, 8.94], [1.507, 2.741, 7.802], [3.63, 6.021, 10.308], [0.661, 9.169, 11.982], [4.682, 10.09, 11.332], [2.002, 7.548, 9.684], [6.548, 0.657, 20.161], [6.325, 5.871, 15.812], [10.052, 0.509, 22.303], [8.305, 9.893, 22.016], [10.096, 5.856, 20.254], [6.553, 9.571, 23.828], [8.303, 7.169, 21.824], [8.3, 1.92, 21.816], [9.71, 4.381, 17.27], [9.83, 0.683, 20.1], [6.491, 2.959, 18.843], [4.802, 8.424, 23.405], [3.881, 3.615, 15.79], [5.876, 4.848, 13.295], [1.301, 8.425, 23.408], [1.301, 4.647, 22.018], [10.283, 8.291, 19.664], [4.801, 9.894, 22.013], [8.301, 3.171, 23.402], [9.47, 3.326, 19.022], [8.302, 4.644, 22.016], [2.87, 8.337, 19.545], [9.849, 9.825, 18.531], [3.053, 1.878, 23.772], [3.056, 7.13, 23.781], [1.085, 3.573, 17.178], [6.552, 5.758, 22.307], [3.187, 0.67, 20.033], [1.07, 7.067, 16.25], [7.948, 8.682, 18.844], [4.8, 4.646, 22.017], [6.548, 7.13, 23.776], [6.551, 1.879, 23.77], [8.352, 3.383, 16.316], [9.609, 0.604, 11.266], [4.798, 7.171, 21.821], [2.588, 8.509, 16.785], [4.8, 1.92, 21.816], [10.048, 1.877, 23.775], [1.301, 9.895, 22.015], [3.051, 0.509, 22.301], [1.298, 7.173, 21.826], [1.329, 6.054, 18.009], [8.183, 1.974, 19.608], [8.303, 8.423, 23.407], [1.323, 10.09, 15.713], [3.05, 9.571, 23.828], [1.298, 1.922, 21.818], [4.8, 3.171, 23.402], [10.053, 9.57, 23.832], [10.049, 7.128, 23.784], [4.615, 6.955, 19.606], [10.051, 5.761, 22.31], [1.335, 6.997, 19.774], [1.3, 3.173, 23.404], [6.554, 0.507, 22.3], [3.05, 5.761, 22.309], [2.855, 4.487, 17.291], [2.699, 6.019, 15.74], [3.03, 5.848, 20.249], [4.91, 0.631, 18.076], [8.438, 6.91, 19.671], [6.57, 9.908, 18.026], [4.834, 1.95, 19.617], [6.551, 4.319, 23.83], [5.045, 8.52, 18.29], [10.054, 5.883, 15.827], [8.274, 0.675, 17.939], [8.479, 5.972, 17.922], [10.051, 4.318, 23.832], [3.172, 9.964, 18.28], [3.05, 4.319, 23.832], [4.509, 7.388, 16.25], [3.547, 3.227, 18.748], [4.031, 1.649, 14.809], [6.515, 6.271, 20.124], [6.213, 3.729, 16.642], [5.998, 4.876, 10.943], [6.9, 9.182, 16.255], [1.178, 0.041, 18.017], [8.259, 1.065, 15.369], [1.232, 2.279, 19.368], [8.266, 7.312, 15.996], [8.5, 8.858, 12.022], [0.055, 0.824, 15.13], [3.016, 0.554, 16.294], [10.195, 8.699, 16.754], [7.642, 6.994, 13.991], [5.988, 1.92, 15.41], [3.376, 5.149, 13.639]]}, "structure_after_r2SCAN": {"cell_angstrom": [10.5, 10.5, 29.0], "elements": "O Si O O O O Si O O O Si O O Si O O Si Si Si O O Si O O O Si Si O Si O O O Si O O Si Si O O Si O Si O Si O O O O Si Si O O Si O O Si O O Si O O O O O O O Si O O O Si O O O Hf O O O O O Hf O O Hf O O Hf O O O Hf O O O Hf O O O Hf O Hf O O O O O O O O O O O Hf O O Hf Hf Hf O O Hf O O Hf Hf Hf Hf Hf Hf Hf O O O Hf Hf Hf O O O O O O Hf O Y O Y O Y Sr O O Sr Sr Y O O O O O O Sr", "tags": "010010001011001101110100101100110100100110001000000100100001011101101111112212221112112212212112212111222112122222112122222121222111111121111212111111111111111111", "positions_angstrom": [[7.891, 5.193, 6.307], [9.416, 1.823, 10.262], [6.822, 0.282, 8.036], [1.609, 0.13, 7.987], [1.894, 1.418, 10.217], [0.536, 1.276, 5.865], [8.693, 3.921, 6.971], [8.406, 7.182, 8.008], [2.215, 9.543, 13.976], [0.491, 7.145, 7.9], [10.215, 4.606, 9.527], [7.862, 1.981, 9.832], [2.058, 3.404, 5.357], [9.74, 7.282, 8.946], [9.768, 6.078, 10.044], [7.067, 8.949, 9.867], [4.563, 2.6, 8.245], [1.395, 8.399, 13.2], [2.914, 7.352, 11.018], [4.418, 6.742, 14.063], [5.439, 8.671, 7.74], [9.713, 9.394, 11.222], [3.94, 5.146, 5.218], [1.858, 6.798, 5.627], [1.315, 4.97, 9.045], [4.308, 0.776, 5.916], [5.798, 5.853, 14.064], [2.108, 7.082, 12.396], [6.03, 9.64, 8.89], [7.02, 7.79, 5.834], [5.984, 9.581, 12.135], [3.914, 0.827, 11.886], [7.302, 1.797, 8.302], [9.798, 8.706, 9.724], [4.41, 7.724, 5.472], [0.564, 7.515, 6.304], [6.965, 8.409, 11.438], [9.622, 7.086, 5.676], [4.414, 2.258, 5.168], [3.148, 2.047, 11.049], [3.804, 5.256, 17.791], [1.221, 1.483, 8.789], [6.127, 2.892, 8.343], [3.434, 6.524, 5.954], [0.465, 7.772, 14.355], [3.928, 3.719, 7.291], [5.436, 10.142, 5.559], [4.317, 1.161, 7.508], [8.194, 6.815, 6.427], [3.628, 3.622, 5.702], [8.135, 2.38, 7.018], [2.699, 3.082, 12.099], [0.884, 2.815, 6.286], [3.536, 6.479, 7.564], [10.116, 1.415, 8.872], [1.424, 10.497, 6.365], [8.848, 4.271, 8.531], [2.868, 0.084, 5.629], [5.616, 8.594, 6.123], [10.073, 3.337, 10.571], [0.703, 9.109, 6.046], [6.409, 6.955, 11.331], [3.73, 8.67, 11.31], [4.901, 10.348, 9.783], [10.112, 3.799, 6.197], [4.076, 2.684, 9.797], [2.521, 6.159, 8.932], [1.507, 2.741, 7.802], [3.572, 5.952, 10.289], [0.581, 9.072, 11.97], [4.636, 9.985, 11.347], [2.022, 7.553, 9.664], [5.86, -0.066, 20.023], [5.747, 5.324, 15.686], [9.327, -0.229, 22.179], [7.58, 9.154, 21.892], [9.385, 5.115, 20.104], [5.828, 8.832, 23.704], [7.578, 6.431, 21.7], [7.575, 1.181, 21.692], [9.074, 3.752, 17.138], [9.116, -0.026, 19.99], [5.822, 2.281, 18.759], [4.076, 7.685, 23.281], [3.32, 3.083, 15.726], [5.515, 4.599, 13.071], [0.576, 7.687, 23.284], [0.576, 3.908, 21.894], [9.521, 7.575, 19.582], [4.076, 9.156, 21.889], [7.576, 2.432, 23.278], [8.791, 2.596, 18.838], [7.577, 3.906, 21.892], [2.117, 7.655, 19.48], [9.132, 9.124, 18.457], [2.328, 1.14, 23.648], [2.331, 6.391, 23.657], [0.466, 3.001, 17.086], [5.827, 5.02, 22.183], [2.483, 0.022, 19.943], [0.489, 6.501, 16.068], [7.283, 7.879, 18.515], [4.074, 3.907, 21.893], [5.823, 6.392, 23.652], [5.826, 1.14, 23.646], [7.734, 2.784, 16.143], [9.564, 0.552, 11.233], [4.073, 6.432, 21.697], [1.996, 7.952, 16.687], [4.074, 1.181, 21.692], [9.323, 1.139, 23.651], [0.576, 9.156, 21.891], [2.326, -0.229, 22.177], [0.573, 6.434, 21.702], [0.711, 5.507, 17.834], [7.505, 1.287, 19.5], [7.578, 7.684, 23.283], [0.651, 9.582, 15.769], [2.325, 8.833, 23.704], [0.573, 1.184, 21.694], [4.075, 2.432, 23.278], [9.328, 8.831, 23.708], [9.324, 6.389, 23.66], [3.893, 6.268, 19.536], [9.326, 5.022, 22.186], [0.613, 6.307, 19.66], [0.575, 2.434, 23.28], [5.828, -0.231, 22.176], [2.325, 5.022, 22.185], [2.239, 3.918, 17.197], [2.116, 5.468, 15.611], [2.297, 5.129, 20.103], [4.218, -0.025, 17.982], [7.727, 6.186, 19.567], [5.85, 9.251, 17.979], [4.148, 1.301, 19.508], [5.826, 3.58, 23.706], [4.335, 7.901, 18.36], [9.419, 5.338, 15.756], [7.576, -0.036, 17.82], [7.762, 5.222, 17.825], [9.326, 3.579, 23.708], [2.494, 9.303, 18.262], [2.324, 3.58, 23.708], [3.99, 6.899, 16.205], [2.899, 2.603, 18.642], [3.395, 1.021, 14.939], [5.8, 5.57, 20.011], [5.612, 3.191, 16.603], [5.933, 4.805, 10.838], [5.934, 8.439, 16.204], [0.453, -0.663, 17.983], [7.591, 0.49, 15.249], [0.562, 1.622, 19.251], [7.645, 6.765, 16.111], [8.454, 8.757, 12.005], [-0.592, 0.245, 15.026], [2.233, 0.129, 16.453], [9.564, 8.107, 16.607], [7.184, 6.648, 14.033], [5.366, 1.334, 15.471], [3.015, 4.782, 13.569]]}, "run_times": ["melt and quench of 2 cells with the learned potential PET-MAD, 64 runs (162 atoms): 1,998 to 7,492 s each on 4 vCPUs (AMD EPYC, Intel Xeon).", "r²SCAN relaxation, 128 runs (162 atoms): 122 to 1,138 s each on 16 vCPUs (AMD EPYC, Intel Xeon).", "HSE06 single point, 4 runs (162 atoms): 464 to 1,174 s each on 16 vCPUs (AMD EPYC, Intel Xeon)."]}